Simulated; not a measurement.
{"formula": "ZrNi6Al6", "space_group": "Immm", "property": "orbital make-up of the electronic states", "method": {"name": "r²SCAN, with Löwdin's projections of the states", "program": "our DFT code", "known_error": "In our tests on 61 crystals, our DFT code and VASP agreed within 0.05 eV on a centre and 1 point on a share nine times in ten, but another choice of orbitals often changes a share by 10 to 60% of itself, and typically moves a centre by 0.1 eV, or by 0.3 for an early metal's d and 0.7 for a metal's p."}, "notes": ["Our DFT code projects the states on free atoms' orbitals, made orthogonal by Löwdin's method, and our own script averages over energy, so counts and shares are approximate.", "A shell's centre is the mean energy of the middle 80% of its filled states, over all its element's atoms, and its marks are the means around their 10% and 90% points. Its count includes its share of the bonds, so a formally empty shell has one too.", "Energies are from the Fermi level, and states are counted down to −12 eV, or −17 for Zr 4d and Al 3p. A shell may have gaps between its marks, so its centre is a mean and needn't be a level. Weight in a distant band can pull a mark far out, and the centre too.", "Densities of states are of both spins, and are converged to about 5%, except beside narrow peaks and in dips. Those at the Fermi level are averaged over about 0.1 eV, so beside a steep edge they take in its tail.", "The rest of the states lies in shells that aren't named, such as most elements' outer s, or in no orbital, as between the atoms. Most metals' empty p shells aren't projected on, so their neighbours' counts and shares take in part of that weight."], "caution": "The crystal's structure or ground state is in some doubt; see the notes after the results.", "values": {"filled_shells": {"Zr 4d": {"electrons_per_atom": 3.3, "centre_eV": -2.47, "lower_mark_eV": -5.7, "upper_mark_eV": -0.3}, "Ni 3d": {"electrons_per_atom": 8.9, "centre_eV": -2.28, "lower_mark_eV": -3.9, "upper_mark_eV": -1.0}, "Al 3p": {"electrons_per_atom": 2.3, "centre_eV": -3.9, "lower_mark_eV": -7.9, "upper_mark_eV": -0.8}}, "states_at_the_fermi_level_per_eV_per_atom": 0.48, "mean_states_per_eV_per_atom_in_ranges_from_the_fermi_level": {"−1.5 to 0 eV": 1.02, "−0.3 to 0 eV": 0.51, "0 to 0.3 eV": 0.5, "0 to 1.5 eV": 0.4}, "shares_at_the_fermi_level_percent": {"Ni 3d": 51, "Al 3p": 28, "Zr 4d": 15, "the rest": 6}, "states_at_the_fermi_level_per_eV_per_atom_of_its_element": {"Zr 4d": 0.95, "Ni 3d": 0.52, "Al 3p": 0.29}}, "structure": {"cell": {"a": 4.862, "b": 8.194, "c": 8.458}, "sites": [["Zr", "2a", 0, 0, 0], ["Ni", "4h", 0, 0.2652, 0.5], ["Ni", "8k", 0.25, 0.25, 0.25], ["Al", "4g", 0, 0.3368, 0], ["Al", "4i", 0, 0, 0.3447], ["Al", "4j", 0.5, 0, 0.1877]], "relaxed_in": "r²SCAN", "starting_structure": "a calculated one from the Alexandria database"}, "ground_state": {"method": "r²SCAN", "program": "our DFT code", "energy_above_hull_meV_per_atom": 68, "magnetic_order": "ferromagnetic", "kind_of_order_is_decided_in_this_method": false}, "notes_on_the_results": {"notes": ["Within 1.5 eV of the Fermi level the density of states, per eV and atom and averaged over about 0.1 eV, is highest (2.33) at −1.30 eV. Within 1.5 eV of the Fermi level it is lowest (0.26) at +1.15 eV.", "The remaining notes are on the crystal's structure and ground state.", "The magnetic order is undecided, since the lowest states are too close to rank with confidence. DFT often gives a metal weak moments that the real one lacks, so this one's may not be real."]}, "run_times": {"this_property": ["Our DFT code, r²SCAN single point with density of states (13 atoms, 9×9×9 k-mesh, 16×16×16 k-mesh for the density of states, spin-polarised): 2.2 min on 16 vCPUs (AMD EPYC)."]}}